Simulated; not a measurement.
{"formula": "TlSrUCl6", "space_group": "P-31c", "property": "magnetic ground state among collinear orders", "method": {"name": "r²SCAN+U (U = 1 eV on uranium)", "program": "dft", "known_error": "On oxides and halides of Ce and uranium we have tested it on only two measured magnets, which are too few to give its error."}, "notes": ["The moments are spins alone, and a site's is that within a sphere whose radius is about 0.4 of its atom's shortest bond.", "The values with spin–orbit coupling rest on a further run, with no atom moved and the spins started along c. All the others leave it out. A small change in an actinide's spin doesn't show that the coupling matters little.", "The moments on uranium are the spins alone, without the orbital moment, which opposes the spin and is usually as large or larger. The real moments on uranium, and their order, may be quite different, or they may vanish.", "In our tests on UO₂, CeO₂ and CeF₃, the gap in r²SCAN+U was about 1 to 3 eV too narrow (against the measured gaps in Chen and Kaltsoyannis, J. Phys. Chem. C 126, 11426, 2022; Lukens et al., Chemical Science, 2023; and Itoh et al., Journal of Luminescence, 2009).", "With spin–orbit coupling a gap in r²SCAN+U is usually too narrow, so it needn't be nearer the real one than the gap without."], "caution": "Some of these results are doubtful; see the notes after them.", "structure": {"cell": {"a": 7.501, "c": 13.031}, "sites": [["Tl", "2b", 0, 0, 0], ["Sr", "2c", "1/3", "2/3", 0.25], ["U", "2d", "2/3", "1/3", 0.25], ["Cl", "12i", 0.0122, 0.3715, 0.6323]], "relaxed_in": "r²SCAN+U (U = 1 eV on uranium)", "starting_structure": "a calculated one from the Alexandria database"}, "values": {"magnetic_order": "ferromagnetic", "kind_of_order_is_decided_in_this_method": false, "net_moment_μB_per_formula_unit": 3.0, "magnetisation_T": 0.11, "site_moments_μB": {"U": 2.72}, "with_spin_orbit": {"sizes_of_spin_moments_μB": {"U": 2.61}, "net_spin_moment_μB_per_formula_unit": 2.9}, "without_it_on_the_same_k_points": {"sizes_of_spin_moments_μB": {"U": 2.72}, "net_spin_moment_μB_per_formula_unit": 3.0}, "list_of_orders": [{"order": "parallel spins", "energy_meV_per_magnetic_atom": 0}, {"order": "spins opposed in none of the U–U pairs at 7.50 Å and half at 7.82 Å", "energy_meV_per_magnetic_atom": 0.0}, {"order": "spins opposed in none of the U–U pairs at 7.50 Å and all at 7.82 Å", "energy_meV_per_magnetic_atom": 0.0}, {"order": "spins opposed in 2/3 of the U–U pairs at 7.50 Å and 2/3 at 7.82 Å", "energy_meV_per_magnetic_atom": 0.1}]}, "ground_state": {"method": "r²SCAN+U", "program": "dft", "energy_above_hull_meV_per_atom": 63}, "notes_on_the_results": {"notes": ["By their coarse meshes of k-points, the list's energies can be several meV off.", "The magnetic order is undecided, since the lowest states are too close to rank with confidence. One of them has opposed spins and no net moment, and the values are for another. The spins lie 7.5 Å or more apart and hardly couple, so they would be paramagnetic at all but the lowest temperatures.", "This is the lowest state found from seven collinear starts. The list's distances and energies, per U, are from rougher runs with fewer k-points, on the structure relaxed from parallel spins. The gap depends on the order: in r²SCAN+U and on the same k-points, another state, with opposed spins and no net moment, has a gap that is 0.07 eV wider. The list leaves out further states, from +0.1 up.", "The electrons with a U may settle in several states, and this is the lowest that a search found in this cell. A run that starts from free atoms' orbitals, with high parallel spins, ends instead in a metal. That lies 85 meV per atom above the lowest state that a search of the orbitals finds, with both on a starting guess that a learned potential had relaxed and DFT hadn't."]}}